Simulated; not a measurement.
{"formula": "RbSrAs", "space_group": "P4/nmm", "property": "orbital make-up of the electronic states", "method": {"name": "r²SCAN+rVV10, with Löwdin's projections of the states", "program": "our DFT code", "known_error": "In our tests on 61 crystals, our DFT code and VASP agreed within 0.05 eV on a centre and 1 point on a share nine times in ten, but another choice of orbitals often changes a share by 10 to 60% of itself, and typically moves a centre by 0.1 eV, or by 0.3 for an early metal's d and 0.7 for a metal's p."}, "notes": ["Our DFT code projects the states on free atoms' orbitals, made orthogonal by Löwdin's method, and our own script averages over energy, so counts and shares are approximate.", "A shell's centre is the mean energy of the middle 80% of its filled states, over all its element's atoms, and its marks are the means around their 10% and 90% points. Its count includes its share of the bonds, so a formally empty shell has one too.", "Energies are from the valence-band top, and states are counted down to −17 eV. A shell may have gaps between its marks, so its centre is a mean and needn't be a level. Weight in a distant band can pull a mark far out, and the centre too.", "The shares of the highest filled and the lowest empty state are means over any states that are degenerate with them. Those within 0.3 eV can differ, since a flatter band nearby can outweigh that state.", "The empty d shell of Sr is projected on for the shares, and not for the counts.", "The d shell of Sr is wide enough to take in part of the neighbours' states, so its weight in the filled states can be too high.", "These states are calculated without spin–orbit coupling, which would split Rb 4p.", "The remaining notes are on the crystal's structure and ground state.", "The gap in r²SCAN+rVV10 is typically 20 to 30% too narrow, by our tests."], "caution": "Some of these results are doubtful; see the notes after them.", "values": {"filled_shells": {"Rb 4p": {"electrons_per_atom": 6.0, "centre_eV": -11.9, "lower_mark_eV": -12.0, "upper_mark_eV": -11.8}, "As 4s": {"electrons_per_atom": 1.8, "centre_eV": -8.65, "lower_mark_eV": -8.8, "upper_mark_eV": -8.6}, "As 4p": {"electrons_per_atom": 4.9, "centre_eV": -0.56, "lower_mark_eV": -1.3, "upper_mark_eV": -0.2}}, "shares_within_0.3_eV_of_the_valence_band_top_percent": {"As 4p": 83, "Sr 4d": 10, "the rest": 6}, "shares_within_0.3_eV_of_the_conduction_band_bottom_percent": {"As 4s": 23, "As 4p": 5, "Sr 4d": 3, "the rest": 68}, "shares_of_the_highest_filled_state_percent": {"As 4p": 94, "the rest": 6}, "shares_of_the_lowest_empty_state_percent": {"As 4s": 25, "As 4p": 1, "Sr 4d": 1, "the rest": 73}}, "structure": {"origin_choice": 2, "cell": {"a": 5.409, "c": 7.957}, "sites": [["Rb", "2c", 0.25, 0.25, 0.3802], ["Sr", "2a", 0.75, 0.25, 0], ["As", "2c", 0.25, 0.25, 0.8077]], "relaxed_in": "r²SCAN+rVV10", "starting_structure": "a calculated one, made by putting other elements into a structure from the Materials Project or the Crystallography Open Database and relaxing it with the learned potential PET-OMat"}, "ground_state": {"method": "r²SCAN+rVV10", "program": "our DFT code", "energy_above_hull_meV_per_atom": 26, "magnetic_order": "none"}, "notes_on_the_results": {"notes": ["The highest energy at which Rb 4p holds most of the states is −11.77 eV, and the next band begins 2.75 eV above that.", "The rest of the states lies in shells that aren't named, such as most elements' outer s, or in no orbital, as between the atoms. At the conduction-band bottom it is so large that the named shells are a poor description. Most metals' empty p shells aren't projected on, so their neighbours' counts and shares take in part of that weight.", "The remaining notes are on the crystal's structure and ground state.", "The crystal lies 26 meV per atom above another structure of this formula, one from OQMD in space group Pnma."]}, "run_times": {"this_property": ["Our DFT code, r²SCAN+rVV10 single point with density of states, 2 runs (6 atoms, 100 k-points, 700-point k-mesh for the density of states): 14 to 22 s each on 16 vCPUs (Intel Xeon).", "Of these, the runs added for the analysis of the shells (methods run: r²SCAN+rVV10) used 5.9 vCPU-minutes.", "Of these, the runs added for the analysis of the band edges (methods run: r²SCAN+rVV10) used 3.7 vCPU-minutes.", "A calculation may also rest on runs that weren't added for it."]}}